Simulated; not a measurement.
{"layers_of": "CH2CHCHCH2", "formula": "C4H6", "series": "Only the coverage changes.", "face": "Ir(111)", "about": "Part of a network of reactions for the thermal atomic layer deposition of Ir on itself. The slab was cut from the crystal at rev-vdW-DF2's lattice (a = 3.859 Å), and is 11.1 Å thick, with its lowest 67% of atoms held. In rev-vdW-DF2's tests of this slab with Cl, CO and an adatom, a finer k-mesh than the energies' moved an energy of adsorption by up to 0.02 eV (1.0%), a wider cell (where the site was the same) by 0.05 eV (2.3%), and more held layers by 0.06 eV (2.9%), where the percentages are of those energies' mean size.", "method": "Plane-wave PAW DFT in our DFT code. rev-vdW-DF2 made the structures and vibrations, from starts that learned potentials proposed, and r²SCAN+rVV10, optB88-vdW and RPBE are single points on those structures. optB88-vdW is close kin to rev-vdW-DF2, so their agreement shows little. RPBE has no dispersion, so it binds large fragments too weakly, to the slab and to each other. A star marks what is adsorbed. Energies are electronic, with no zero-point energy unless they say so. PET-MAD ran with D3 dispersion. The slab is Ir96, with its lowest 64 atoms held, in a cell of 1.03 nm² by 30 Å, with a dipole correction. Its k-mesh is 2×2 shifted for structures and 3×3 shifted for energies, which are extrapolated from a Gaussian smearing of 0.2 eV. Each energy had a search for lower electronic states. rev-vdW-DF2's also tested for a magnet, and the other methods have spin only where it found one. Each layer is the lowest that was found with every copy whole and touching the slab, and with no atom of the slab over about 1.8 Å from its site. It has to repeat with the cell, so an order that doesn't fit is missed. Copies may not come within bonding distance, of about 1.25 single bonds, except by metal, Si or B atoms, or as bare P. Nothing here tests a layer against breaking up, or against a compound of the film.", "known_errors": ["Against 9 binding energies of H, O and small molecules on Ru, Rh and Ir, derived from measurements, the mean absolute error was 0.33 eV (29% of the mean size) in rev-vdW-DF2, 0.49 (43%) in r²SCAN+rVV10, 0.33 (29%) in optB88-vdW and 0.29 (25%) in RPBE. In rev-vdW-DF2, all of them were too strong. RPBE's error is mostly that of NH₃ and two alkanes, which it binds too weakly or not at all. In rev-vdW-DF2, 7 differences between them of over 0.2 eV (0.61 on average) were 25% off, and 100% had the right sign. So rev-vdW-DF2 missed our pass mark (0.2 eV and 25%, with differences under 50% off and 85% right in sign). Trends between faces are barely tested. No measured case had a halogen, a precursor or a large ligand, or was on Mo or a compound.", "Against the 7 densest layers seen in vacuum on Ru and Rh, the mean absolute error was 0.10 of a layer (17% of the mean size) in rev-vdW-DF2, 0.14 (23%) in r²SCAN+rVV10, 0.10 (17%) in optB88-vdW and 0.08 (14%) in RPBE. Ours end where one more molecule binds by under 30 kT, partly at assumed temperatures, and Cl's and Br's were 56% and 31% too dense in rev-vdW-DF2, though slow sticking may limit the measured ones. Against 2 measured falls of binding with coverage on Ru, the mean absolute error was 0.18 eV (41% of the mean size) in rev-vdW-DF2, 0.15 (34%) in r²SCAN+rVV10, 0.18 (40%) in optB88-vdW and 0.07 (16%) in RPBE. So rev-vdW-DF2 met our pass mark (20% in the layers, and 0.2 eV and 50% in the falls). No measured case was of a large ligand, or on Mo or a compound.", "For 42 random fragments and faces, a search twice as long from another seed differed by 0.010 eV a copy on average over 216 counts (4% of their mean change with coverage), and 0.24 at worst, where no atom of the slab had moved by over 0.8 Å. Where one had, it was 0.037 eV a copy on average over 69 counts (11% of their mean change with coverage), and 0.23 at worst.", "In 54 random cases with no spin in the narrower cells, VASP's r²SCAN+rVV10 gave the changes in a copy's mean energy with coverage within 0.011 eV of this program's on average (2.4% of their mean size), and 0.05 eV at worst."], "search": "At each count the learned potential PET-MAD began 64 to 96 relaxations, of ordered and random arrangements and of changes to the lowest. Another learned potential also ranked the lowest, with short anneals. DFT relaxed up to 5 of each count, and a lower one may exist.", "reaction": "CH2CHCHCH2(g) → CH2CHCHCH2*", "how_to_read": "A further copy's energy is the mean for those added since the row before. Structures have z from the clean slab's highest atom, and leave out H. Distances between copies leave out H.", "clean_face_in_rev-vdW-DF2": {"sides_Å": [[10.91, 0.0], [-5.46, 9.45]], "repeats_of_its_smallest_cell": 16, "work_function_eV": 5.75, "highest_atoms_Å": "Ir 0.00 0.00 -2.18; Ir -1.36 2.36 -2.18; Ir -2.72 4.72 -2.18; Ir -4.09 7.09 -2.18; Ir 2.73 0.00 -2.18; Ir 1.37 2.36 -2.18; Ir 0.00 4.72 -2.18; Ir -1.36 7.09 -2.18; Ir 5.46 0.00 -2.18; Ir 4.10 2.36 -2.18; Ir 2.73 4.72 -2.18; Ir 1.37 7.09 -2.18; Ir 8.19 0.00 -2.18; Ir 6.83 2.36 -2.18; Ir 5.46 4.72 -2.18; Ir 4.10 7.09 -2.18; Ir 0.01 1.57 0.00; Ir -1.35 3.93 0.00; Ir -2.72 6.29 0.00; Ir -4.08 8.66 0.00; Ir 2.74 1.57 0.00; Ir 1.38 3.93 0.00; Ir 0.01 6.29 0.00; Ir -1.35 8.66 0.00; Ir 5.47 1.57 0.00; Ir 4.11 3.93 0.00; Ir 2.74 6.29 0.00; Ir 1.38 8.66 0.00; Ir 8.20 1.57 0.00; Ir 6.83 3.93 0.00; Ir 5.47 6.29 0.00; Ir 4.11 8.66 0.00"}, "layers": [{"copies": 1, "per_nm²": 1.0, "each_further_copy_eV": {"rev-vdW-DF2": -2.43, "r²SCAN+rVV10": -2.83, "optB88-vdW": -2.3, "RPBE": -1.03, "range": "1.80 eV, 84% of their mean size (0.53 eV without RPBE)", "signs": "agree"}, "in_rev-vdW-DF2": {"copies_by_their_bonds": {"C to 1 Ir (×4)": 1}, "bonds_to_the_slab_Å": {"C–Ir": "2.13 to 2.26"}, "mean_bader_charge_e": -0.14, "work_function_eV": 4.93, "largest_move_of_a_slab_atom_Å": 0.19, "structure_Å": "C 1.27 4.42 2.16; C 2.04 5.69 2.24; C 3.46 5.68 2.24; C 4.21 4.40 2.16"}}, {"copies": 2, "per_nm²": 1.9, "each_further_copy_eV": {"rev-vdW-DF2": -2.26, "r²SCAN+rVV10": -2.59, "optB88-vdW": -2.13, "RPBE": -0.73, "range": "1.86 eV, 96% of their mean size (0.46 eV without RPBE)", "signs": "agree"}, "mean_of_all_copies_eV": {"rev-vdW-DF2": -2.34, "r²SCAN+rVV10": -2.71, "optB88-vdW": -2.21, "RPBE": -0.88}, "in_rev-vdW-DF2": {"copies_by_their_bonds": {"C to 1 Ir (×4)": 2}, "bonds_to_the_slab_Å": {"C–Ir": "2.13 to 2.26"}, "to_the_nearest_other_copy_Å": "3.86", "mean_bader_charge_e": -0.25, "work_function_eV": 4.53, "largest_move_of_a_slab_atom_Å": 0.19, "structure_Å": "C -2.62 6.74 2.15; C -3.36 8.02 2.24; C -4.78 8.05 2.24; C -5.56 6.78 2.15; C -2.48 2.12 2.13; C -1.35 3.09 2.07; C 0.01 2.47 2.07; C 1.13 3.45 2.13"}}, {"copies": 3, "per_nm²": 2.9, "each_further_copy_eV": {"rev-vdW-DF2": -2.18, "r²SCAN+rVV10": -2.49, "optB88-vdW": -2.0, "RPBE": -0.32, "range": "2.17 eV, 124% of their mean size (0.49 eV without RPBE)", "signs": "agree"}, "mean_of_all_copies_eV": {"rev-vdW-DF2": -2.29, "r²SCAN+rVV10": -2.64, "optB88-vdW": -2.14, "RPBE": -0.69}, "in_rev-vdW-DF2": {"copies_by_their_bonds": {"C to 1 Ir (×4)": 3}, "bonds_to_the_slab_Å": {"C–Ir": "2.12 to 2.20"}, "to_the_nearest_other_copy_Å": "3.48 to 3.50", "mean_bader_charge_e": -0.32, "work_function_eV": 4.43, "largest_move_of_a_slab_atom_Å": 0.09, "structure_Å": "C 4.24 8.16 2.13; C 4.64 6.72 2.07; C 3.47 5.80 2.06; C 3.80 4.35 2.11; C 3.53 -0.91 2.12; C 2.14 -0.37 2.05; C 2.07 1.12 2.05; C 0.70 1.70 2.11; C 6.11 1.45 2.10; C 7.50 2.00 2.06; C 7.58 3.49 2.06; C 8.98 4.02 2.12"}}, {"copies": 4, "per_nm²": 3.9, "each_further_copy_eV": {"rev-vdW-DF2": -1.04, "r²SCAN+rVV10": -1.41, "optB88-vdW": -0.8, "RPBE": 1.25, "range": "2.66 eV, 236% of their mean size (0.61 eV without RPBE)", "signs": "differ, but only by RPBE's"}, "mean_of_all_copies_eV": {"rev-vdW-DF2": -1.97, "r²SCAN+rVV10": -2.33, "optB88-vdW": -1.81, "RPBE": -0.21}, "in_rev-vdW-DF2": {"copies_by_their_bonds": {"C to 1 Ir (×4)": 4}, "bonds_to_the_slab_Å": {"C–Ir": "2.12 to 2.18"}, "to_the_nearest_other_copy_Å": "3.22", "mean_bader_charge_e": -0.35, "work_function_eV": 4.37, "largest_move_of_a_slab_atom_Å": 0.06, "structure_Å": "C 3.03 10.53 2.09; C 3.36 9.08 2.03; C 2.16 8.21 2.02; C 2.49 6.77 2.09; C 5.76 5.81 2.09; C 6.09 4.36 2.03; C 4.88 3.49 2.02; C 5.22 2.04 2.09; C -1.07 8.17 2.09; C -0.73 6.72 2.03; C -1.94 5.85 2.02; C -1.60 4.40 2.09; C 1.66 3.44 2.09; C 2.00 1.99 2.03; C 0.79 1.12 2.02; C 1.13 -0.32 2.09"}}, {"copies": 5, "per_nm²": 4.8, "each_further_copy_eV": {"rev-vdW-DF2": 4.08, "r²SCAN+rVV10": 3.71, "optB88-vdW": 4.23, "RPBE": 6.01, "range": "2.30 eV, 51% of their mean size (0.52 eV without RPBE)", "signs": "agree"}, "mean_of_all_copies_eV": {"rev-vdW-DF2": -0.76, "r²SCAN+rVV10": -1.12, "optB88-vdW": -0.6, "RPBE": 1.04}, "in_rev-vdW-DF2": {"copies_by_their_bonds": {"C to 1 Ir (×4)": 4, "C to 1 Ir (×2)": 1}, "bonds_to_the_slab_Å": {"C–Ir": "2.09 to 2.29"}, "to_the_nearest_other_copy_Å": "2.69 to 2.85", "mean_bader_charge_e": -0.31, "work_function_eV": 4.16, "largest_move_of_a_slab_atom_Å": 0.18, "structure_Å": "C -4.94 7.00 2.12; C -3.94 8.08 2.07; C -4.19 9.45 2.07; C -3.13 10.46 2.12; C 3.12 6.32 2.31; C 1.99 5.50 2.17; C 2.08 4.07 2.04; C 3.49 3.64 2.05; C 9.88 3.49 1.99; C 10.26 2.08 1.97; C 9.03 1.26 1.97; C 9.15 -0.20 2.07; C 6.80 4.53 4.55; C 7.12 3.66 3.57; C 6.40 3.53 2.28; C 5.90 2.12 2.10; C -2.19 6.04 2.04; C -0.86 6.65 2.02; C -0.73 8.13 2.00; C 0.70 8.51 2.09"}}], "denser_layers": "The search stopped once further copies bound over 3.5 eV more weakly than a lone one on PET-MAD. Beyond 4 in the cell further copies are unbound against CH2CHCHCH2(g) in every method, so those rows are forced packings. A real layer may saturate well before that.", "whether_the_methods_agree_on_further_copies": {"margin_eV": 0.05, "on_each_member's_sign": {"agree": 4, "disagree": 1}, "on_each_pair's_order": {"agree": 10, "disagree": 0}}, "run_times": ["a search for a fragment's layers with the learned potential PET-MAD (156 atoms): 2,389 s on 16 vCPUs (AMD EPYC).", "anneals by molecular dynamics, and relaxations with a learned potential, and not DFT, 5 runs (106 to 146 atoms): 94 to 126 s each on one shared H100.", "relaxations with a learned potential, and not DFT, 5 runs (106 to 146 atoms): 1 to 2 s each on one shared H100.", "rev-vdW-DF2 relaxation of a slab in our DFT code, 22 runs (96 to 146 atoms): 58 to 206 s each on 16 vCPUs (AMD EPYC).", "rev-vdW-DF2 single point on a slab in our DFT code, with a search for lower electronic states, 7 runs (96 to 146 atoms): 37 to 574 s each on 16 vCPUs (AMD EPYC).", "r²SCAN+rVV10 single point on a slab in our DFT code, with a search for lower electronic states, 6 runs (96 to 146 atoms): 234 to 328 s each on 16 vCPUs (AMD EPYC).", "optB88-vdW single point on a slab in our DFT code, with a search for lower electronic states, 6 runs (96 to 146 atoms): 70 to 107 s each on 16 vCPUs (AMD EPYC).", "RPBE single point on a slab in our DFT code, with a search for lower electronic states, 6 runs (96 to 146 atoms): 52 to 82 s each on 16 vCPUs (AMD EPYC)."]}